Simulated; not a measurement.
{"formula": "YSc2Cu9", "space_group": "R-3m", "property": "orbital make-up of the electronic states", "method": {"name": "r²SCAN, with Löwdin's projections of the states", "program": "our DFT code", "known_error": "In our tests on 61 crystals, our DFT code and VASP agreed within 0.05 eV on a centre and 1 point on a share nine times in ten, but another choice of orbitals often changes a share by 10 to 60% of itself, and typically moves a centre by 0.1 eV, or by 0.3 for an early metal's d and 0.7 for a metal's p."}, "notes": ["Our DFT code projects the states on free atoms' orbitals, made orthogonal by Löwdin's method, and our own script averages over energy, so counts and shares are approximate.", "A shell's centre is the mean energy of the middle 80% of its filled states, over all its element's atoms, and its marks are the means around their 10% and 90% points. Its count includes its share of the bonds, so a formally empty shell has one too.", "Energies are from the Fermi level, and states are counted down to −12 eV, or −17 for Y 4d and Sc 3d. A shell may have gaps between its marks, so its centre is a mean and needn't be a level. Weight in a distant band can pull a mark far out, and the centre too.", "Densities of states are of both spins, and are converged to about 5%, except beside narrow peaks and in dips. Those at the Fermi level are averaged over about 0.1 eV, so beside a steep edge they take in its tail.", "The rest of the states lies in shells that aren't named, such as most elements' outer s, or in no orbital, as between the atoms. Most metals' empty p shells aren't projected on, so their neighbours' counts and shares take in part of that weight.", "The d shells of Y and Sc are wide enough to take in part of the neighbours' states, so their weight in the filled states and at the Fermi level can be too high."], "structure": {"cell": {"a": 4.995, "c": 24.331}, "sites": [["Y", "3a", 0, 0, 0], ["Sc", "6c", 0, 0, 0.1443], ["Cu", "3b", 0, 0, 0.5], ["Cu", "6c", 0, 0, 0.3327], ["Cu", "18h", 0.166, 0.834, 0.249]], "relaxed_in": "r²SCAN", "starting_structure": "a calculated one from the Alexandria database"}, "values": {"filled_shells": {"Y 4d": {"electrons_per_atom": 2.3, "centre_eV": -2.69, "lower_mark_eV": -5.5, "upper_mark_eV": -0.2}, "Sc 3d": {"electrons_per_atom": 1.9, "centre_eV": -2.08, "lower_mark_eV": -4.8, "upper_mark_eV": -0.2}, "Cu 3d": {"electrons_per_atom": 9.7, "centre_eV": -3.27, "lower_mark_eV": -4.4, "upper_mark_eV": -2.2}}, "states_at_the_fermi_level_per_eV_per_atom": 0.64, "mean_states_per_eV_per_atom_in_ranges_from_the_fermi_level": {"−1.5 to 0 eV": 0.46, "−0.3 to 0 eV": 0.63, "0 to 0.3 eV": 0.63, "0 to 1.5 eV": 0.72}, "shares_at_the_fermi_level_percent": {"Sc 3d": 30, "Cu 3d": 17, "Y 4d": 13, "the rest": 39}, "states_at_the_fermi_level_per_eV_per_atom_of_its_element": {"Y 4d": 1.03, "Sc 3d": 1.16, "Cu 3d": 0.15}}, "ground_state": {"method": "r²SCAN", "program": "our DFT code", "energy_above_hull_meV_per_atom": 10, "magnetic_order": "none"}, "notes_on_the_results": {"notes": ["Within 1.5 eV of the Fermi level the density of states, per eV and atom and averaged over about 0.1 eV, is highest (1.28) at +0.70 eV. It stays above half of that from +0.48 to +1.23 eV. Within 1.5 eV of the Fermi level it is lowest (0.31) at −1.25 eV."]}, "run_times": {"this_property": ["Our DFT code, r²SCAN single point with density of states (12 atoms, 8×8×8 k-mesh, 16×16×16 k-mesh for the density of states): 28 s on 16 vCPUs (AMD EPYC)."]}}